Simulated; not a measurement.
{"formula": "C8H15NO6", "space_group": "P1", "property": "band gap", "method": {"name": "HSE06, without phonons or spin–orbit coupling, but for the values that name the coupling", "program": "dft", "known_error": "In our tests on crystals of molecules or rare-gas atoms, HSE06's gap was 2 to 4.6 eV narrower than our G₀W₀'s and 3.8 narrower than one measured band gap, though 0.3 above one edge of absorption."}, "notes": ["Coordinates of k are in the reciprocal axes of the conventional cell."], "values": {"band_gap_eV": 5.18, "gap_type": "indirect", "valence_top_at": "zone-boundary point k = (0.5, 0.5, 0.5)", "conduction_bottom_at": "Γ", "least_direct_gap_eV": 5.35, "least_direct_gap_at": "zone-boundary point k = (0.5, 0.5, 0.5)", "band_gap_with_spin_orbit_eV": 5.18}, "structure": {"cell": {"a": 5.612, "b": 9.651, "c": 9.497, "alpha": 88.55, "beta": 78.86, "gamma": 81.01}, "sites": [["C", "1a", 0, 0, 0], ["C", "1a", -0.0085, 0.1848, 0.7294], ["C", "1a", 0.1097, 0.8662, 0.0659], ["C", "1a", 0.2395, 0.3153, 0.3671], ["C", "1a", 0.2859, 0.3865, 0.0544], ["C", "1a", 0.4486, 0.4714, 0.7181], ["C", "1a", 0.4809, 0.6603, 0.5375], ["C", "1a", 0.4858, 0.8535, 0.3502], ["C", "1a", 0.5213, 0.4491, 0.0615], ["C", "1a", 0.6276, 0.5543, 0.6234], ["C", "1a", 0.6351, 0.7336, 0.4177], ["C", "1a", 0.6776, 0.0475, 0.6708], ["C", "1a", 0.7738, 0.6247, 0.7127], ["C", "1a", 0.7917, 0.097, 0.7903], ["C", "1a", 0.892, 0.9683, 0.8708], ["C", "1a", 1.0103, 0.2494, 0.356], ["H", "1a", 0.0368, 0.9027, 0.7967], ["H", "1a", 0.0681, 0.2281, 0.813], ["H", "1a", 0.1442, 0.0653, 0.9698], ["H", "1a", 0.1419, 0.1216, 0.6567], ["H", "1a", 0.229, 1.0108, 0.3978], ["H", "1a", 0.3515, 0.7031, 0.0228], ["H", "1a", 0.3139, 0.5415, 0.7933], ["H", "1a", 0.3478, 0.4181, 0.6539], ["H", "1a", 0.3698, 0.7415, 0.6109], ["H", "1a", 0.3546, 0.6082, 0.4909], ["H", "1a", 0.5876, 0.2717, 0.3658], ["H", "1a", 0.5453, 0.3919, 0.7796], ["H", "1a", 0.5346, -0.016, 0.7132], ["H", "1a", 0.6519, 0.7021, 0.7861], ["H", "1a", 0.5953, 0.1359, 0.6133], ["H", "1a", 0.6587, 0.6204, 0.2275], ["H", "1a", 0.646, 0.1621, 0.8648], ["H", "1a", 0.663, 0.0232, 0.1418], ["H", "1a", 0.7564, 0.4803, 0.5491], ["H", "1a", 0.7477, 0.1782, 0.0802], ["H", "1a", 0.7746, 0.7797, 0.4588], ["H", "1a", 0.7463, 0.9045, 0.9074], ["H", "1a", 0.8182, 0.9839, 0.5925], ["H", "1a", 0.8692, 0.5473, 0.777], ["H", "1a", 0.8316, 0.537, 0.338], ["H", "1a", 0.9159, 0.6769, 0.2441], ["H", "1a", 0.9137, 0.6778, 0.6462], ["H", "1a", 0.8804, 0.0857, 0.2051], ["H", "1a", 0.917, 0.2736, 0.6687], ["H", "1a", 0.9432, 0.4325, 0.0482], ["O", "1a", 0.0275, 0.1189, 0.3479], ["O", "1a", 0.0421, 0.8354, 0.1909], ["O", "1a", 0.0928, 0.4813, 0.051], ["O", "1a", 0.2296, 0.4422, 0.3688], ["O", "1a", 0.2797, 0.7899, 0.9735], ["O", "1a", 0.2884, 0.26, 0.0552], ["O", "1a", 0.3265, 0.9319, 0.4459], ["O", "1a", 0.4355, 0.2227, 0.3695], ["O", "1a", 0.5056, 0.5775, 0.0843], ["O", "1a", 0.5184, 0.8722, 0.2209], ["O", "1a", 0.7162, 0.3622, 0.0463], ["O", "1a", 0.8199, 0.3359, 0.3518], ["N", "1a", 0.7686, 0.6345, 0.3006], ["N", "1a", 0.8089, 0.0776, 0.113]], "relaxed_in": "r²SCAN+rVV10", "starting_structure": "a measured one from the Crystallography Open Database"}, "ground_state": {"method": "r²SCAN+rVV10", "program": "dft", "energy_above_hull_meV_per_atom": 116, "band_gap_eV": 3.83, "magnetic_order": "none"}, "notes_on_the_results": {"notes": ["Spin–orbit coupling doesn't change the gap in r²SCAN on this structure, and so is taken not to change HSE06's.", "The remaining notes are on the crystal's structure and ground state.", "Its volume ends 7% smaller than in the measured structure from which it began. The calculation leaves out thermal and zero-point expansion."]}, "run_times": {"this_property": ["HSE06 single point with band energies (60 atoms, 12 k-points, bands at 4 k-points): 24 s on 16 vCPUs (AMD EPYC).", "r²SCAN single point, 2 runs (60 atoms): 9 s (24 k-points) and 19 s (84 k-points) on 16 vCPUs (AMD EPYC).", "r²SCAN single point with band energies, 2 runs (60 atoms, 24 k-points): 11 s (bands at 14 k-points) and 30 s (bands at 113 k-points) on 16 vCPUs (AMD EPYC).", "r²SCAN+SOC single point with band energies (60 atoms, 24 k-points, with a search for the band edges over many further k-points): 2.8 min on 16 vCPUs (Intel Xeon).", "Together these used 70 vCPU-minutes.", "Of these, the runs added for a study of the band edges with spin–orbit coupling (methods run: r²SCAN, r²SCAN+SOC) used 63 vCPU-minutes.", "A calculation may also rest on runs that weren't added for it."]}}